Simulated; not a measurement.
{"pair": "Al–Xe", "atomic_numbers": [13, 54], "series": ["Short-range repulsion between Al and another atom", "Short-range repulsion between Xe and another atom"], "about": "The energy of two neutral atoms as they're pushed together, over that of the separate atoms in the same method. It sets how an ion scatters and slows in plasma etching, sputtering and implantation. Each value is that of the lowest electronic state found with the nuclei at rest. A real collision can be too fast to stay in that state, and can eject electrons, and in a solid the neighbours change the last few eV.", "method": "All-electron calculations in PySCF, spin-unrestricted, with scalar relativity (spin-free X2C), Gaussian nuclei, density fitting and no spin–orbit coupling. The basis is Dyall's uncontracted all-electron triple-zeta one, to which we added even-tempered diffuse functions, and d and f functions in its gaps. It has no counterpoise correction. Of the functionals, r²SCAN is the main one, and only ωB97M-V has a term for dispersion.", "search": "At each distance r²SCAN searched the spins and the numbers of filled σ, π, δ and φ orbitals, in the like double-zeta basis, with real orbitals and the symmetry C2v. It moved one electron at a time, tried the neighbouring distances' configurations and orbitals, and tried opposite spins on the two atoms. The other methods ranked up to twelve of its configurations within 2 eV of its lowest, in that basis. Its own lowest few and each of theirs were then run in the triple-zeta basis, where each method gives its lowest. They all start from r²SCAN's orbitals, so they can miss a state that it puts higher or lacks, as where Hartree–Fock would part the two spins further, or slide into another of the same symmetry. No solution's stability was tested, so one may be a saddle point, and too high. For each free atom, up to eight within 2 eV were run in every method. A d-block atom was also run from every high-spin filling of its s and d orbitals, and of their hybrids. Under about 100 eV, Hartree–Fock then made a like search of its own for the pair, and gives the lower of its two results. MP2 and CCSD(T) weren't run on that search's states.", "correlated_methods": "CCSD(T) is unrestricted MP2 in the triple-zeta basis, plus the difference between CCSD(T) and MP2 in the double-zeta one, without its highest empty orbitals. For the pair it's the lowest over the configurations that are lowest in r²SCAN, ωB97M-V or MP2. A run with an amplitude over 0.6 has broken down, and isn't counted, for the pair or for an atom. CCSD(T) also needs the same Hartree–Fock determinant in both bases. So under 100 eV it isn't given where a jump in the difference between their MP2 correlation energies suggests otherwise, as at about 0.2% of points. MP2 and CCSD(T) correlate the outer 27 of the 67 electrons, and are given only at distances where a gap still lies between those and the rest. In MP2 tests of four heavy pairs that freeze shallow shells, that raised the repulsion by up to 4% at 20 to 110 eV, and by up to 16% at a few eV.", "formulas": "ZBL, Kr–C and Molière aren't calculations of this pair. They're the general screened Coulomb formulas that simulators of sputtering and implantation use, with the last two on Firsov's screening length, as in SDTrimSP's manual (Mutzke et al., report IPP 2019-02).", "numerical_checks": "A sample of 89 pairs was searched again, about twice as widely. Atoms with open d shells are the hardest to search, and there is one such atom in 39 of those pairs, and two in 14. Of the sample's 1845 distances, the second search was over 0.05 eV lower at 5 (at worst by 0.08 eV, for Mg–La at 2.2 Å, or 4% of its energy of 2.11 eV), and the first at 4 (at worst by 0.12 eV, for Br–Zr at 2 Å, or 7.1% of its energy of -1.67 eV). At 24 test geometries of 12 pairs, a much finer grid, exact integrals on the same density, and dropping fewer nearly dependent functions each moved r²SCAN's repulsion by at most 0.004 eV, and at most 0.7%.", "lab_check": "This sort of pair hasn't been checked against measurements, which we have only for pairs of noble gases. Pairs of noble gases missed our check against 26 curves of 14 pairs, which were fitted to the scattering of fast beams between 1954 and 1974, and mostly come from one review (Leonas, Sov. Phys. Usp. 15, 266 (1973)). At the middles of those curves, from 0.4 to 78 eV, r²SCAN's closest approach is off by a mean 5.4% (the mark was 5%, the signed mean is +3.7% and the worst 13%), CCSD(T)'s by 5.4% and the ZBL formula's by 9.7%. In its changes between pairs, of a mean 0.61 Å, r²SCAN is off by 21% (the mark was a third), with the right sign in 219 of the 222 over 0.1 Å.", "free_atoms_in_r²SCAN": {"Al": {"spin": 1, "highest_filled_level_eV": -3.33}, "Xe": {"spin": 0, "highest_filled_level_eV": -8.59}}, "energies_eV": [{"distance_Å": 0.25, "r²SCAN": 7475.7, "LDA": 7456.8, "PBE0": 7472.7, "ωB97M-V": 7476.9, "Hartree–Fock": 7490.0, "ZBL": 7574.4, "Kr–C": 7386.6, "Molière": 7370.5}, {"distance_Å": 0.3, "r²SCAN": 4987.3, "LDA": 4970.4, "PBE0": 4985.0, "ωB97M-V": 4988.9, "Hartree–Fock": 5002.1, "ZBL": 4931.2, "Kr–C": 4837.1, "Molière": 4991.1}, {"distance_Å": 0.35, "r²SCAN": 3452.5, "LDA": 3437.6, "PBE0": 3450.5, "ωB97M-V": 3454.1, "Hartree–Fock": 3466.8, "ZBL": 3349.5, "Kr–C": 3298.0, "Molière": 3537.5}, {"distance_Å": 0.4, "r²SCAN": 2436.0, "LDA": 2422.9, "PBE0": 2434.4, "ωB97M-V": 2437.5, "Hartree–Fock": 2449.6, "MP2": 2443.1, "CCSD(T)": 2443.6, "ZBL": 2351.8, "Kr–C": 2318.9, "Molière": 2589.4}, {"distance_Å": 0.45, "r²SCAN": 1768.1, "LDA": 1757.4, "PBE0": 1767.2, "ωB97M-V": 1769.9, "Hartree–Fock": 1778.8, "MP2": 1774.2, "CCSD(T)": 1774.8, "ZBL": 1696.0, "Kr–C": 1671.2, "Molière": 1940.0}, {"distance_Å": 0.5, "r²SCAN": 1318.7, "LDA": 1308.8, "PBE0": 1317.9, "ωB97M-V": 1320.3, "Hartree–Fock": 1330.7, "ZBL": 1250.1, "Kr–C": 1229.2, "Molière": 1478.8}, {"distance_Å": 0.6, "r²SCAN": 789.6, "LDA": 781.7, "PBE0": 788.8, "ωB97M-V": 790.3, "Hartree–Fock": 798.6, "ZBL": 715.2, "Kr–C": 698.7, "Molière": 891.1}, {"distance_Å": 0.7, "r²SCAN": 486.5, "LDA": 480.4, "PBE0": 485.8, "ωB97M-V": 487.1, "Hartree–Fock": 493.6, "ZBL": 431.1, "Kr–C": 418.1, "Molière": 555.1}, {"distance_Å": 0.8, "r²SCAN": 303.8, "LDA": 299.3, "PBE0": 303.4, "ωB97M-V": 304.4, "Hartree–Fock": 308.8, "MP2": 304.7, "CCSD(T)": 305.2, "ZBL": 270.0, "Kr–C": 260.2, "Molière": 353.8}, {"distance_Å": 0.9, "r²SCAN": 197.3, "LDA": 193.9, "PBE0": 197.1, "ωB97M-V": 197.8, "Hartree–Fock": 200.7, "MP2": 197.7, "CCSD(T)": 198.0, "ZBL": 174.3, "Kr–C": 166.7, "Molière": 229.2}, {"distance_Å": 1.0, "r²SCAN": 133.9, "LDA": 131.3, "PBE0": 133.9, "ωB97M-V": 134.4, "Hartree–Fock": 136.7, "MP2": 134.1, "CCSD(T)": 134.3, "ZBL": 115.3, "Kr–C": 109.3, "Molière": 150.4}, {"distance_Å": 1.1, "r²SCAN": 94.3, "LDA": 92.1, "PBE0": 94.24, "ωB97M-V": 94.71, "Hartree–Fock": 96.82, "MP2": 94.34, "CCSD(T)": 94.54, "ZBL": 77.84, "Kr–C": 72.9, "Molière": 99.67}, {"distance_Å": 1.2, "r²SCAN": 67.84, "LDA": 65.92, "PBE0": 67.77, "ωB97M-V": 68.16, "Hartree–Fock": 70.16, "MP2": 67.81, "CCSD(T)": 68.03, "ZBL": 53.52, "Kr–C": 49.28, "Molière": 66.62}, {"distance_Å": 1.3, "r²SCAN": 49.15, "LDA": 47.42, "PBE0": 49.04, "ωB97M-V": 49.37, "Hartree–Fock": 51.24, "MP2": 49.06, "CCSD(T)": 49.29, "ZBL": 37.4, "Kr–C": 33.67, "Molière": 44.84}, {"distance_Å": 1.4, "r²SCAN": 35.51, "LDA": 33.97, "PBE0": 35.4, "ωB97M-V": 35.67, "Hartree–Fock": 37.38, "MP2": 35.39, "CCSD(T)": 35.62, "ZBL": 26.53, "Kr–C": 23.2, "Molière": 30.36}, {"distance_Å": 1.5, "r²SCAN": 25.52, "LDA": 24.18, "PBE0": 25.41, "ωB97M-V": 25.65, "Hartree–Fock": 27.18, "MP2": 25.4, "CCSD(T)": 25.61, "ZBL": 19.08, "Kr–C": 16.1, "Molière": 20.66}, {"distance_Å": 1.6, "r²SCAN": 18.25, "LDA": 17.11, "PBE0": 18.17, "ωB97M-V": 18.38, "Hartree–Fock": 19.73, "MP2": 18.17, "CCSD(T)": 18.36, "ZBL": 13.9, "Kr–C": 11.23, "Molière": 14.13}, {"distance_Å": 1.8, "r²SCAN": 9.293, "LDA": 8.479, "PBE0": 9.267, "ωB97M-V": 9.439, "Hartree–Fock": 10.48, "MP2": 9.303, "CCSD(T)": 9.434, "ZBL": 7.631, "Kr–C": 5.543, "Molière": 6.676}, {"distance_Å": 2.0, "r²SCAN": 4.743, "LDA": 4.146, "PBE0": 4.749, "ωB97M-V": 4.908, "Hartree–Fock": 5.716, "MP2": 4.824, "CCSD(T)": 4.91, "ZBL": 4.355, "Kr–C": 2.774, "Molière": 3.195}, {"distance_Å": 2.2, "r²SCAN": 2.429, "LDA": 1.962, "PBE0": 2.444, "ωB97M-V": 2.591, "Hartree–Fock": 3.244, "MP2": 2.545, "CCSD(T)": 2.604, "ZBL": 2.566, "Kr–C": 1.404, "Molière": 1.544}, {"distance_Å": 2.4, "r²SCAN": 1.238, "LDA": 0.849, "PBE0": 1.246, "ωB97M-V": 1.374, "Hartree–Fock": 1.915, "MP2": 1.355, "CCSD(T)": 1.4, "ZBL": 1.551, "Kr–C": 0.716, "Molière": 0.753}, {"distance_Å": 2.6, "r²SCAN": 0.616, "LDA": 0.283, "PBE0": 0.614, "ωB97M-V": 0.713, "Hartree–Fock": 1.165, "MP2": 0.713, "CCSD(T)": 0.751, "ZBL": 0.956, "Kr–C": 0.368, "Molière": 0.369}, {"distance_Å": 2.8, "r²SCAN": 0.29, "LDA": 0.005, "PBE0": 0.28, "ωB97M-V": 0.348, "Hartree–Fock": 0.72, "MP2": 0.358, "CCSD(T)": 0.391, "ZBL": 0.599, "Kr–C": 0.19, "Molière": 0.182}, {"distance_Å": 3.0, "r²SCAN": 0.12, "LDA": -0.119, "PBE0": 0.106, "ωB97M-V": 0.147, "Hartree–Fock": 0.447, "MP2": 0.16, "CCSD(T)": 0.188, "ZBL": 0.379, "Kr–C": 0.099, "Molière": 0.091}, {"distance_Å": 3.25, "r²SCAN": 0.019, "LDA": -0.164, "PBE0": 0.009, "ωB97M-V": 0.023, "Hartree–Fock": 0.244, "MP2": 0.034, "CCSD(T)": 0.056, "ZBL": 0.217, "Kr–C": 0.044, "Molière": 0.038}, {"distance_Å": 3.5, "r²SCAN": -0.021, "LDA": -0.154, "PBE0": -0.024, "ωB97M-V": -0.027, "Hartree–Fock": 0.131, "MP2": -0.02, "CCSD(T)": -0.003, "ZBL": 0.126, "Kr–C": 0.02, "Molière": 0.016}], "closest_approach": {"about": "The turning point of a head-on collision with that energy in the centre-of-mass frame, by interpolating each method's energies.", "values": [{"energy_eV": 1, "distance_Å": {"r²SCAN": 2.462, "LDA": 2.364, "PBE0": 2.464, "ωB97M-V": 2.498, "Hartree–Fock": 2.663, "MP2": 2.496, "CCSD(T)": 2.509, "ZBL": 2.581, "Kr–C": 2.301, "Molière": 2.321}, "formulas'_errors_in_%_of_r²SCAN's_distance": {"ZBL": 4.8, "Kr–C": -6.6, "Molière": -5.7}, "of_the_methods_but_Hartree–Fock": {"spread_in_%_of_r²SCAN's_distance": 5.9, "against_ZBL": "all stop the atoms closer together"}}, {"energy_eV": 3, "distance_Å": {"r²SCAN": 2.137, "LDA": 2.088, "PBE0": 2.138, "ωB97M-V": 2.154, "Hartree–Fock": 2.229, "MP2": 2.148, "CCSD(T)": 2.155, "ZBL": 2.14, "Kr–C": 1.977, "Molière": 2.017}, "formulas'_errors_in_%_of_r²SCAN's_distance": {"ZBL": 0.1, "Kr–C": -7.5, "Molière": -5.6}, "of_the_methods_but_Hartree–Fock": {"spread_in_%_of_r²SCAN's_distance": 3.1, "against_ZBL": "they disagree on the sign"}}, {"energy_eV": 10, "distance_Å": {"r²SCAN": 1.778, "LDA": 1.753, "PBE0": 1.777, "ωB97M-V": 1.782, "Hartree–Fock": 1.815, "MP2": 1.778, "CCSD(T)": 1.782, "ZBL": 1.708, "Kr–C": 1.633, "Molière": 1.692}, "formulas'_errors_in_%_of_r²SCAN's_distance": {"ZBL": -3.9, "Kr–C": -8.2, "Molière": -4.9}, "of_the_methods_but_Hartree–Fock": {"spread_in_%_of_r²SCAN's_distance": 1.7, "against_ZBL": "all stop the atoms farther apart"}}, {"energy_eV": 30, "distance_Å": {"r²SCAN": 1.451, "LDA": 1.437, "PBE0": 1.45, "ωB97M-V": 1.453, "Hartree–Fock": 1.469, "MP2": 1.45, "CCSD(T)": 1.452, "ZBL": 1.364, "Kr–C": 1.331, "Molière": 1.403}, "formulas'_errors_in_%_of_r²SCAN's_distance": {"ZBL": -6.0, "Kr–C": -8.3, "Molière": -3.3}, "of_the_methods_but_Hartree–Fock": {"spread_in_%_of_r²SCAN's_distance": 1.1, "against_ZBL": "all stop the atoms farther apart"}}, {"energy_eV": 100, "distance_Å": {"r²SCAN": 1.083, "LDA": 1.076, "PBE0": 1.083, "ωB97M-V": 1.084, "Hartree–Fock": 1.09, "MP2": 1.083, "CCSD(T)": 1.084, "ZBL": 1.036, "Kr–C": 1.022, "Molière": 1.099}, "formulas'_errors_in_%_of_r²SCAN's_distance": {"ZBL": -4.4, "Kr–C": -5.6, "Molière": 1.5}, "of_the_methods_but_Hartree–Fock": {"spread_in_%_of_r²SCAN's_distance": 0.7, "against_ZBL": "all stop the atoms farther apart"}}, {"energy_eV": 300, "distance_Å": {"r²SCAN": 0.803, "LDA": 0.799, "PBE0": 0.803, "ωB97M-V": 0.803, "Hartree–Fock": 0.806, "MP2": 0.804, "CCSD(T)": 0.804, "ZBL": 0.777, "Kr–C": 0.769, "Molière": 0.838}, "formulas'_errors_in_%_of_r²SCAN's_distance": {"ZBL": -3.2, "Kr–C": -4.2, "Molière": 4.3}, "of_the_methods_but_Hartree–Fock": {"spread_in_%_of_r²SCAN's_distance": 0.6, "against_ZBL": "all stop the atoms farther apart"}}, {"energy_eV": 1000, "distance_Å": {"r²SCAN": 0.553, "LDA": 0.551, "PBE0": 0.552, "ωB97M-V": 0.553, "Hartree–Fock": 0.555, "ZBL": 0.539, "Kr–C": 0.535, "Molière": 0.577}, "formulas'_errors_in_%_of_r²SCAN's_distance": {"ZBL": -2.5, "Kr–C": -3.1, "Molière": 4.4}, "of_the_methods_but_Hartree–Fock": {"spread_in_%_of_r²SCAN's_distance": 0.4, "against_ZBL": "all stop the atoms farther apart"}}, {"energy_eV": 3000, "distance_Å": {"r²SCAN": 0.3698, "LDA": 0.3691, "PBE0": 0.3697, "ωB97M-V": 0.3698, "Hartree–Fock": 0.3704, "ZBL": 0.3651, "Kr–C": 0.3631, "Molière": 0.3759}, "formulas'_errors_in_%_of_r²SCAN's_distance": {"ZBL": -1.3, "Kr–C": -1.8, "Molière": 1.7}, "of_the_methods_but_Hartree–Fock": {"spread_in_%_of_r²SCAN's_distance": 0.2, "against_ZBL": "all stop the atoms farther apart"}}]}, "momentum_transfer_cross_section": {"about": "The classical scattering integral of 1 − cos θ over the impact area, at that energy in the centre-of-mass frame, by our own quadrature. A calculated curve counts only where it's positive, so the pair's attraction is left out. The nuclear stopping is the energy that the moving atom loses to one at rest, integrated over the impact area, and so is that area times half its loss in a head-on collision. It's for the elements' mean masses, and leaves out electronic stopping.", "values": [{"energy_eV": 100, "area_Å²": {"r²SCAN": 4.49, "LDA": 4.43, "PBE0": 4.48, "ωB97M-V": 4.5, "Hartree–Fock": 4.56, "MP2": 4.48, "CCSD(T)": 4.49, "ZBL": 3.99, "Kr–C": 3.87, "Molière": 4.42}, "formulas'_errors_in_%_of_r²SCAN's_area": {"ZBL": -11.1, "Kr–C": -13.7, "Molière": -1.5}, "nuclear_stopping": {"Al on Xe": {"energy_in_the_laboratory_eV": 121, "eV_Å²": {"r²SCAN": 153.0, "ZBL": 136.0}}, "Xe on Al": {"energy_in_the_laboratory_eV": 587, "eV_Å²": {"r²SCAN": 745.0, "ZBL": 662.0}}}}, {"energy_eV": 300, "area_Å²": {"r²SCAN": 2.49, "LDA": 2.47, "PBE0": 2.49, "ωB97M-V": 2.5, "Hartree–Fock": 2.52, "MP2": 2.5, "CCSD(T)": 2.5, "ZBL": 2.32, "Kr–C": 2.27, "Molière": 2.68}, "formulas'_errors_in_%_of_r²SCAN's_area": {"ZBL": -7.1, "Kr–C": -8.9, "Molière": 7.3}, "nuclear_stopping": {"Al on Xe": {"energy_in_the_laboratory_eV": 362, "eV_Å²": {"r²SCAN": 255.0, "ZBL": 237.0}}, "Xe on Al": {"energy_in_the_laboratory_eV": 1760, "eV_Å²": {"r²SCAN": 1240.0, "ZBL": 1150.0}}}}, {"energy_eV": 1000, "area_Å²": {"r²SCAN": 1.24, "LDA": 1.23, "PBE0": 1.24, "ωB97M-V": 1.24, "Hartree–Fock": 1.25, "ZBL": 1.16, "Kr–C": 1.15, "Molière": 1.36}, "formulas'_errors_in_%_of_r²SCAN's_area": {"ZBL": -6.3, "Kr–C": -7.6, "Molière": 9.0}, "nuclear_stopping": {"Al on Xe": {"energy_in_the_laboratory_eV": 1206, "eV_Å²": {"r²SCAN": 424.0, "ZBL": 397.0}}, "Xe on Al": {"energy_in_the_laboratory_eV": 5866, "eV_Å²": {"r²SCAN": 2060.0, "ZBL": 1930.0}}}}, {"energy_eV": 3000, "area_Å²": {"r²SCAN": 0.582, "LDA": 0.579, "PBE0": 0.581, "ωB97M-V": 0.582, "Hartree–Fock": 0.584, "ZBL": 0.563, "Kr–C": 0.557, "Molière": 0.624}, "formulas'_errors_in_%_of_r²SCAN's_area": {"ZBL": -3.3, "Kr–C": -4.3, "Molière": 7.2}, "nuclear_stopping": {"Al on Xe": {"energy_in_the_laboratory_eV": 3617, "eV_Å²": {"r²SCAN": 595.0, "ZBL": 575.0}}, "Xe on Al": {"energy_in_the_laboratory_eV": 17598, "eV_Å²": {"r²SCAN": 2890.0, "ZBL": 2800.0}}}}]}, "electronic_states": {"about": "In r²SCAN. The screening is the energy as a share of the bare nuclei's repulsion. The spin is the excess of electrons with one spin over those with the other, or 2S. Where S² is well over S(S + 1), the determinant mixes several spin states, and its spin needn't be the true ground state's. Other methods' spins are given where their lowest configuration's differs. A dipole is positive if the second atom's end is. The next configuration's energy is over the lowest's, and is given only where one that was run lies within 1 eV. It has to differ in its numbers of σ, π, δ or φ electrons, or of doubly filled orbitals.", "values": [{"distance_Å": 0.25, "screening": 0.185, "electrons": "27 σ, 28 π, 12 δ", "spin": 1, "S²": 0.75, "highest_filled_level_eV": -2.16, "dipole_D": 1.67, "next_configuration_eV": 0.43, "starts_tried": 7}, {"distance_Å": 0.3, "screening": 0.148, "electrons": "27 σ, 28 π, 12 δ", "spin": 1, "S²": 0.75, "highest_filled_level_eV": -2.18, "dipole_D": 2.59, "next_configuration_eV": 0.44, "starts_tried": 8}, {"distance_Å": 0.35, "screening": 0.12, "electrons": "27 σ, 28 π, 12 δ", "spin": 1, "S²": 0.75, "highest_filled_level_eV": -2.18, "dipole_D": 1.18, "next_configuration_eV": 0.06, "starts_tried": 10}, {"distance_Å": 0.4, "screening": 0.0964, "electrons": "26 σ, 29 π, 12 δ", "spin": 1, "S²": 0.76, "highest_filled_level_eV": -1.82, "dipole_D": -2.37, "next_configuration_eV": 0.3, "starts_tried": 20}, {"distance_Å": 0.45, "screening": 0.0787, "electrons": "27 σ, 30 π, 10 δ", "spin": 5, "S²": 8.76, "highest_filled_level_eV": -3.03, "dipole_D": -2.63, "spin_in_other_methods": {"LDA": 3, "ωB97M-V": 3}, "next_configuration_eV": 0.08, "starts_tried": 22}, {"distance_Å": 0.5, "screening": 0.0652, "electrons": "28 σ, 29 π, 10 δ", "spin": 3, "S²": 3.78, "highest_filled_level_eV": -2.54, "dipole_D": -0.43, "next_configuration_eV": 0.79, "starts_tried": 29}, {"distance_Å": 0.6, "screening": 0.0469, "electrons": "30 σ, 28 π, 9 δ", "spin": 1, "S²": 0.75, "highest_filled_level_eV": -2.48, "dipole_D": 3.06, "next_configuration_eV": 0.46, "starts_tried": 21}, {"distance_Å": 0.7, "screening": 0.0337, "electrons": "30 σ, 29 π, 8 δ", "spin": 1, "S²": 0.79, "highest_filled_level_eV": -3.03, "dipole_D": 3.31, "next_configuration_eV": 0.79, "starts_tried": 16}, {"distance_Å": 0.8, "screening": 0.024, "electrons": "30 σ, 29 π, 8 δ", "spin": 1, "S²": 0.89, "highest_filled_level_eV": -3.07, "dipole_D": 4.54, "spin_in_other_methods": {"Hartree–Fock": 3}, "next_configuration_eV": 0.2, "starts_tried": 17}, {"distance_Å": 0.9, "screening": 0.0176, "electrons": "30 σ, 29 π, 8 δ", "spin": 1, "S²": 0.94, "highest_filled_level_eV": -2.98, "dipole_D": 5.0, "spin_in_other_methods": {"Hartree–Fock": 3}, "next_configuration_eV": 0.02, "starts_tried": 18}, {"distance_Å": 1.0, "screening": 0.0132, "electrons": "30 σ, 29 π, 8 δ", "spin": 1, "S²": 0.87, "highest_filled_level_eV": -2.84, "dipole_D": 5.07, "spin_in_other_methods": {"Hartree–Fock": 3}, "next_configuration_eV": 0.11, "starts_tried": 19}, {"distance_Å": 1.1, "screening": 0.0103, "electrons": "30 σ, 29 π, 8 δ", "spin": 1, "S²": 0.82, "highest_filled_level_eV": -2.71, "dipole_D": 4.96, "spin_in_other_methods": {"Hartree–Fock": 3}, "next_configuration_eV": 0.32, "starts_tried": 18}, {"distance_Å": 1.2, "screening": 0.00805, "electrons": "30 σ, 29 π, 8 δ", "spin": 1, "S²": 0.79, "highest_filled_level_eV": -2.64, "dipole_D": 4.84, "next_configuration_eV": 0.56, "starts_tried": 14}, {"distance_Å": 1.3, "screening": 0.00632, "electrons": "30 σ, 29 π, 8 δ", "spin": 1, "S²": 0.78, "highest_filled_level_eV": -2.6, "dipole_D": 4.81, "next_configuration_eV": 0.77, "starts_tried": 14}, {"distance_Å": 1.4, "screening": 0.00492, "electrons": "30 σ, 29 π, 8 δ", "spin": 1, "S²": 0.78, "highest_filled_level_eV": -2.61, "dipole_D": 4.88, "next_configuration_eV": 0.91, "starts_tried": 13}, {"distance_Å": 1.5, "screening": 0.00379, "electrons": "30 σ, 29 π, 8 δ", "spin": 1, "S²": 0.77, "highest_filled_level_eV": -2.63, "dipole_D": 4.99, "next_configuration_eV": 0.98, "starts_tried": 13}, {"distance_Å": 1.6, "screening": 0.00289, "electrons": "30 σ, 29 π, 8 δ", "spin": 1, "S²": 0.77, "highest_filled_level_eV": -2.67, "dipole_D": 5.1, "starts_tried": 13}, {"distance_Å": 1.8, "screening": 0.00165, "electrons": "30 σ, 29 π, 8 δ", "spin": 1, "S²": 0.77, "highest_filled_level_eV": -2.74, "dipole_D": 5.15, "starts_tried": 12}, {"distance_Å": 2.0, "screening": 0.000938, "electrons": "30 σ, 29 π, 8 δ", "spin": 1, "S²": 0.77, "highest_filled_level_eV": -2.8, "dipole_D": 4.88, "starts_tried": 11}, {"distance_Å": 2.2, "screening": 0.000529, "electrons": "30 σ, 29 π, 8 δ", "spin": 1, "S²": 0.77, "highest_filled_level_eV": -2.84, "dipole_D": 4.36, "starts_tried": 9}, {"distance_Å": 2.4, "screening": 0.000294, "electrons": "30 σ, 29 π, 8 δ", "spin": 1, "S²": 0.77, "highest_filled_level_eV": -2.89, "dipole_D": 3.71, "starts_tried": 9}, {"distance_Å": 2.6, "screening": 0.000159, "electrons": "30 σ, 29 π, 8 δ", "spin": 1, "S²": 0.77, "highest_filled_level_eV": -2.95, "dipole_D": 3.04, "starts_tried": 8}, {"distance_Å": 2.8, "screening": 8.04e-05, "electrons": "30 σ, 29 π, 8 δ", "spin": 1, "S²": 0.76, "highest_filled_level_eV": -3.01, "dipole_D": 2.41, "starts_tried": 7}, {"distance_Å": 3.0, "screening": 3.56e-05, "electrons": "30 σ, 29 π, 8 δ", "spin": 1, "S²": 0.76, "highest_filled_level_eV": -3.08, "dipole_D": 1.85, "next_configuration_eV": 0.84, "starts_tried": 7}, {"distance_Å": 3.25, "screening": 6.15e-06, "electrons": "30 σ, 29 π, 8 δ", "spin": 1, "S²": 0.76, "highest_filled_level_eV": -3.15, "dipole_D": 1.28, "next_configuration_eV": 0.55, "starts_tried": 7}, {"distance_Å": 3.5, "screening": -7.12e-06, "electrons": "30 σ, 29 π, 8 δ", "spin": 1, "S²": 0.76, "highest_filled_level_eV": -3.21, "dipole_D": 0.86, "next_configuration_eV": 0.34, "starts_tried": 6}]}, "convergence_with_the_basis": [{"distance_Å": 0.35, "r²SCAN_eV": {"double_zeta": 3494.5, "triple_zeta": 3452.5, "quadruple_zeta": 3445.0}, "triple_over_quadruple_in_%": 0.2}, {"distance_Å": 0.8, "r²SCAN_eV": {"double_zeta": 306.6, "triple_zeta": 303.8, "quadruple_zeta": 303.5}, "triple_over_quadruple_in_%": 0.1}, {"distance_Å": 1.5, "r²SCAN_eV": {"double_zeta": 25.71, "triple_zeta": 25.52, "quadruple_zeta": 25.47}, "triple_over_quadruple_in_%": 0.2}, {"distance_Å": 2.2, "r²SCAN_eV": {"double_zeta": 2.505, "triple_zeta": 2.429, "quadruple_zeta": 2.418}, "triple_over_quadruple_in_%": 0.5}], "against_VASP": {"about": "How close VASP's PAW files can come. These are other runs than those above: r²SCAN without spin and with Fermi smearing of 0.3 eV, for the pair and its atoms, so that both codes treat spin and occupations alike. The values are free energies. VASP had its PBE-made files, a cubic box of 11 Å and the stated cutoff. Its error is against PySCF with all electrons, and includes those of its frozen cores, its overlapping spheres, its cutoff and its box, and that of PySCF's basis. The box's reached 3.5% in tests with Cs, at 3 eV. VASP's error is given as a percentage only where the all-electron repulsion is over 3 eV. A null is a run that didn't converge or finish, as VASP's may not where its spheres overlap far.", "values": [{"distance_Å": 0.9, "all_electrons_eV": 197.2, "VASP_eV": {"Al and Xe at 400 eV": 152.4, "Al_sv_GW and Xe_sv_GW at 900 eV": null}, "error_in_%": {"Al and Xe at 400 eV": -22.7}}, {"distance_Å": 1.0, "all_electrons_eV": 133.9, "VASP_eV": {"Al and Xe at 400 eV": 117.3, "Al_sv_GW and Xe_sv_GW at 900 eV": null}, "error_in_%": {"Al and Xe at 400 eV": -12.4}}, {"distance_Å": 1.1, "all_electrons_eV": 94.31, "VASP_eV": {"Al and Xe at 400 eV": 89.58, "Al_sv_GW and Xe_sv_GW at 900 eV": 78.61}, "error_in_%": {"Al and Xe at 400 eV": -5.0, "Al_sv_GW and Xe_sv_GW at 900 eV": -16.6}}, {"distance_Å": 1.2, "all_electrons_eV": 67.85, "VASP_eV": {"Al and Xe at 400 eV": 67.25, "Al_sv_GW and Xe_sv_GW at 900 eV": 64.29}, "error_in_%": {"Al and Xe at 400 eV": -0.9, "Al_sv_GW and Xe_sv_GW at 900 eV": -5.2}}, {"distance_Å": 1.3, "all_electrons_eV": 49.14, "VASP_eV": {"Al and Xe at 400 eV": 49.5, "Al_sv_GW and Xe_sv_GW at 900 eV": 49.85}, "error_in_%": {"Al and Xe at 400 eV": 0.7, "Al_sv_GW and Xe_sv_GW at 900 eV": 1.4}}, {"distance_Å": 1.4, "all_electrons_eV": 35.5, "VASP_eV": {"Al and Xe at 400 eV": 35.87, "Al_sv_GW and Xe_sv_GW at 900 eV": 35.99}, "error_in_%": {"Al and Xe at 400 eV": 1.0, "Al_sv_GW and Xe_sv_GW at 900 eV": 1.4}}, {"distance_Å": 1.5, "all_electrons_eV": 25.5, "VASP_eV": {"Al and Xe at 400 eV": 25.77, "Al_sv_GW and Xe_sv_GW at 900 eV": 25.67}, "error_in_%": {"Al and Xe at 400 eV": 1.0, "Al_sv_GW and Xe_sv_GW at 900 eV": 0.7}}, {"distance_Å": 1.6, "all_electrons_eV": 18.24, "VASP_eV": {"Al and Xe at 400 eV": 18.44, "Al_sv_GW and Xe_sv_GW at 900 eV": 18.29}, "error_in_%": {"Al and Xe at 400 eV": 1.1, "Al_sv_GW and Xe_sv_GW at 900 eV": 0.3}}, {"distance_Å": 1.8, "all_electrons_eV": 9.293, "VASP_eV": {"Al and Xe at 400 eV": 9.444, "Al_sv_GW and Xe_sv_GW at 900 eV": 9.286}, "error_in_%": {"Al and Xe at 400 eV": 1.6, "Al_sv_GW and Xe_sv_GW at 900 eV": -0.1}}, {"distance_Å": 2.0, "all_electrons_eV": 4.761, "VASP_eV": {"Al and Xe at 400 eV": 4.875, "Al_sv_GW and Xe_sv_GW at 900 eV": 4.743}, "error_in_%": {"Al and Xe at 400 eV": 2.4, "Al_sv_GW and Xe_sv_GW at 900 eV": -0.4}}, {"distance_Å": 2.2, "all_electrons_eV": 2.464, "VASP_eV": {"Al and Xe at 400 eV": 2.544, "Al_sv_GW and Xe_sv_GW at 900 eV": 2.446}}]}, "run_times": ["a free atom's levels in PySCF, in r²SCAN and then Hartree–Fock, to choose its frozen core, 2 runs (1 atoms): 2 to 4 s each on 16 vCPUs (AMD EPYC).", "all-electron runs of a free atom in PySCF: a search of its configurations in r²SCAN, and then LDA, PBE0, ωB97M-V, Hartree–Fock, MP2 and CCSD(T), 2 runs (1 atoms): 12 to 33 s each on 16 vCPUs (AMD EPYC).", "all-electron runs of the pair at each distance in PySCF: a search of its configurations in r²SCAN, and then LDA, PBE0, ωB97M-V, Hartree–Fock, MP2 and CCSD(T) (2 atoms): 2,095 s on 32 vCPUs (AMD EPYC).", "a search of the pair's configurations, in all-electron Hartree–Fock in PySCF (2 atoms): 511 s on 16 vCPUs (Intel Xeon).", "all-electron r²SCAN single points without spin in PySCF, of the pair and its atoms (2 atoms): 79 s on 16 vCPUs (AMD EPYC)."]}